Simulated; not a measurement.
{"formula": "YNiBi", "space_group": "F-43m", "property": "lattice thermal conductivity", "of": {"temperature_K": 300}, "method": {"name": "the phonons' Boltzmann equation with three-phonon, four-phonon and isotope scattering, and wave-like tunnelling between branches, on forces from r²SCAN", "program": "The DFT code, phono3py 4.13 and FourPhonon 1.3, with our own scripts for the force constants", "known_error": "In our test of r²SCAN near 300 K on 44 crystals that are bonded in three dimensions, it lay typically 13% above single crystals' measured values and 50% above polycrystals', and one in ten was off by a factor of 2."}, "notes": ["The crystal is taken as perfectly ordered, and any mixing of its elements on one kind of site, as in a solid solution, would usually lower the conductivity, and greatly if their masses differ widely.", "The conductivity is a mean over directions, for the perfect lattice as it is at 0 K, whether or not that survives to this temperature.", "The force constants were fitted to the forces in 78 randomly displaced supercells, with Born charges found by perturbation theory with r²SCAN.", "The strongest bonds set the cubic forces' share, which says little of a loosely held atom.", "The carriers' medians are weighted by the heat that each mode carries, and that of the free path needn't be the product of the other two. These medians follow whichever modes still carry the heat, so more scattering can raise them.", "Branches are counted from the lowest at each wavevector.", "The phonons' mesh has 4,913 wavevectors, and a listed mode's share of the heat is that of all its equivalent wavevectors together. The modes nearest Γ also stand for the longer waves that the mesh misses, so their shares, and those of the lowest frequencies, depend on the mesh.", "Tunnelling between branches is in the conductivity, and is left out of the shares of the heat and of the medians. Tunnelling isn't calculated again for any figure in grains, with one isotope or without four-phonon scattering.", "The grains' walls are taken to scatter every phonon.", "Wavevectors q are in the reciprocal axes of the conventional cell.", "The vibrations are calculated without spin–orbit coupling, which can shift them with such heavy atoms.", "The remaining notes are on the crystal's structure and ground state.", "The ground state's two gaps alone don't show whether spin–orbit coupling has inverted the bands.", "Without spin–orbit coupling, the gap in r²SCAN of a compound of Pb, Bi or Po can be far wider than the real one, as it is in PbTe and Bi₂Te₃."], "structure": {"cell": {"a": 6.449}, "sites": [["Y", "4a", 0, 0, 0], ["Ni", "4c", 0.25, 0.25, 0.25], ["Bi", "4b", 0.5, 0.5, 0.5]], "relaxed_in": "r²SCAN", "starting_structure": "a calculated one from the Materials Project"}, "values": {"conductivity_W_per_m_K": 7.4, "isotopically_pure_conductivity_W_per_m_K": 7.4, "conductivity_in_100_nm_grains_W_per_m_K": 4.9, "lattice_thermal_diffusivity_mm2_per_s": 4.1, "isochoric_heat_capacity_MJ_per_m3_K": 1.79, "heat_carriers": {"median_free_path_nm": 33, "median_speed_km_per_s": 2.2, "median_lifetime_ps": 14, "percent_of_heat_capacity_that_carries_half_the_heat": 2.7}, "frequency_below_which_heat_is_carried_cm-1": {"50%": 67, "90%": 97}, "percent_of_heat_by_frequency_cm-1": {"0 to 20": 6, "20 to 40": 19, "40 to 60": 16, "60 to 80": 31, "80 to 100": 18, "100 to 120": 1, "120 to 140": 3, "140 to 160": 3, "over 160": 2}, "percent_of_heat_by_branch": {"1": 23, "2": 35, "3": 34, "4": 2, "5": 1, "6": 3, "7 to 9": 2}, "modes_that_carry_the_most_heat": [{"branch": 3, "at": "q = (1/17, 1/17, 1/17)", "equivalent_wavevectors": 8, "frequency_cm-1": 22, "speed_km_per_s": 4.0, "lifetime_ps": 87, "percent_of_heat": 3.6}, {"branch": 3, "at": "q = (2/17, 0, 0)", "equivalent_wavevectors": 6, "frequency_cm-1": 27, "speed_km_per_s": 4.4, "lifetime_ps": 96, "percent_of_heat": 3.3}, {"branch": 3, "at": "q = (5/17, 1/17, 1/17)", "equivalent_wavevectors": 24, "frequency_cm-1": 67, "speed_km_per_s": 3.9, "lifetime_ps": 36, "percent_of_heat": 2.4}, {"branch": 3, "at": "q = (5/17, 3/17, 1/17)", "equivalent_wavevectors": 48, "frequency_cm-1": 72, "speed_km_per_s": 3.5, "lifetime_ps": 20, "percent_of_heat": 2.2}, {"branch": 2, "at": "q = (2/17, 2/17, 0)", "equivalent_wavevectors": 12, "frequency_cm-1": 24, "speed_km_per_s": 2.8, "lifetime_ps": 96, "percent_of_heat": 2.1}, {"branch": 1, "at": "q = (1/17, 1/17, 1/17)", "equivalent_wavevectors": 8, "frequency_cm-1": 14, "speed_km_per_s": 2.6, "lifetime_ps": 120, "percent_of_heat": 2.0}, {"branch": 2, "at": "q = (1/17, 1/17, 1/17)", "equivalent_wavevectors": 8, "frequency_cm-1": 14, "speed_km_per_s": 2.6, "lifetime_ps": 120, "percent_of_heat": 2.0}, {"branch": 2, "at": "q = (3/17, 1/17, 1/17)", "equivalent_wavevectors": 24, "frequency_cm-1": 25, "speed_km_per_s": 2.5, "lifetime_ps": 56, "percent_of_heat": 1.9}], "heat_capacity_weighted_anharmonic_linewidth_percent_of_frequency": 0.77, "cubic_forces_at_classical_thermal_displacements_percent_of_harmonic": 15, "four_phonon_percent_of_heat_carrying_phonons_scattering": 6, "tunnelling_percent_of_conductivity": 1}, "ground_state": {"method": "r²SCAN", "program": "dft", "energy_above_hull_meV_per_atom": 0, "magnetic_order": "none"}, "notes_on_the_results": {"notes": ["The conductivity would be 7% higher without four-phonon scattering, and 1% lower in the relaxation-time approximation.", "Our own correction for the longest sound waves, which phono3py's mesh samples poorly, gives 6% of the conductivity.", "A separate calculation of its harmonic spectrum, by frozen waves, found no imaginary mode at its own wavevectors."]}, "run_times": {"this_property": ["Drawing of randomly displaced supercells: 1 s on 4 vCPUs (AMD EPYC).", "r²SCAN single point, 76 runs: from 14 s (18 atoms, 12 k-points) to 77 s (30 atoms, 8 k-points) on 4 vCPUs, summing to 40 min.", "r²SCAN single point, 6 runs (30 atoms): from 25 s (16 k-points) to 65 s (3×3×3 k-mesh) on 16 vCPUs, summing to 4.1 min.", "r²SCAN DFPT permittivity and Born charges with their ground state (3 atoms, 7×7×7 k-mesh, 10×10×10 k-mesh for the field's response in a reduced basis): 95 s on 4 vCPUs (Intel Xeon).", "phono3py and FourPhonon, phonon Boltzmann transport with three-phonon scattering and randomly sampled four-phonon processes, after a fit of force constants to given forces (3 atoms, 4,913 three-phonon q-points): 64 s on 16 vCPUs (AMD EPYC).", "Together these used 4.1 vCPU-hours."]}}